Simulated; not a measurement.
{"formula": "Rb3IO5", "space_group": "Cmcm", "property": "orbital make-up of the electronic states", "method": {"name": "r²SCAN, with Löwdin's projections of the states", "program": "our DFT code", "known_error": "In our tests on 61 crystals, our DFT code and VASP agreed within 0.05 eV on a centre and 1 point on a share nine times in ten, but another choice of orbitals often changes a share by 10 to 60% of itself, and typically moves a centre by 0.1 eV, or by 0.3 for an early metal's d and 0.7 for a metal's p."}, "notes": ["Our DFT code projects the states on free atoms' orbitals, made orthogonal by Löwdin's method, and our own script averages over energy, so counts and shares are approximate.", "A shell's centre is the mean energy of the middle 80% of its filled states, over all its element's atoms, and its marks are the means around their 10% and 90% points. Its count includes its share of the bonds, so a formally empty shell has one too.", "What a shell has below the lowest energy that is counted, as in the 2s bands of N, O and F, is left out, so its count can be short.", "Energies are from the valence-band top, and states are counted down to −12 eV, or −17 for Rb 4p. A shell may have gaps between its marks, so its centre is a mean and needn't be a level. Weight in a distant band can pull a mark far out, and the centre too.", "The shares of the highest filled and the lowest empty state are means over any states that are degenerate with them. Those within 0.3 eV can differ, since a flatter band nearby can outweigh that state.", "These states are calculated without spin–orbit coupling, which would split I 5p and Rb 4p.", "The remaining notes are on the crystal's structure and ground state.", "The gap in r²SCAN is typically 20 to 30% too narrow, by our tests."], "caution": "Some of these results are doubtful; see the notes after them.", "structure": {"cell": {"a": 9.315, "b": 8.506, "c": 8.828}, "sites": [["Rb", "4c", 0, 0.197, 0.25], ["Rb", "8e", 0.2679, 0, 0], ["I", "4c", 0, 0.7369, 0.25], ["O", "4c", 0, 0.5216, 0.25], ["O", "8f", 0, 0.1639, 0.566], ["O", "8g", 0.1999, 0.741, 0.25]], "relaxed_in": "r²SCAN", "starting_structure": "a calculated one from the Materials Cloud three-dimensional crystals database, as copied in the data set Massive Atomic Diversity"}, "values": {"filled_shells": {"Rb 4p": {"electrons_per_atom": 6.0, "centre_eV": -9.27, "lower_mark_eV": -9.7, "upper_mark_eV": -9.0}, "I 5p": {"electrons_per_atom": 1.5, "centre_eV": -5.43, "lower_mark_eV": -5.7, "upper_mark_eV": -4.9}, "O 2p": {"electrons_per_atom": 5.1, "centre_eV": -1.96, "lower_mark_eV": -5.6, "upper_mark_eV": -0.3}}, "shares_within_0.3_eV_of_the_valence_band_top_percent": {"O 2p": 98, "the rest": 2}, "shares_within_0.3_eV_of_the_conduction_band_bottom_percent": {"O 2p": 42, "the rest": 58}, "shares_of_the_highest_filled_state_percent": {"O 2p": 99, "the rest": 1}, "shares_of_the_lowest_empty_state_percent": {"O 2p": 37, "the rest": 62}}, "ground_state": {"method": "r²SCAN", "program": "our DFT code", "energy_above_hull_meV_per_atom": 0, "magnetic_order": "none"}, "notes_on_the_results": {"notes": ["The highest energy at which Rb 4p holds most of the states is −8.82 eV, and the next band begins 3.10 eV above that.", "The rest of the states lies in shells that aren't named, such as most elements' outer s, or in no orbital, as between the atoms. At the conduction-band bottom it is so large that the named shells are a poor description. Most metals' empty p shells aren't projected on, so their neighbours' counts and shares take in part of that weight."]}, "run_times": {"this_property": ["Our DFT code, r²SCAN single point with density of states (18 atoms, 48 k-points, 567-point k-mesh for the density of states): 22 s on 16 vCPUs (AMD EPYC)."]}}